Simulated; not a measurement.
{"formula": "BaSrCu2As2", "space_group": "P-3m1", "property": "orbital make-up of the electronic states", "method": {"name": "r²SCAN, with Löwdin's projections of the states", "program": "our DFT code", "known_error": "In our tests on 61 crystals, our DFT code and VASP agreed within 0.05 eV on a centre and 1 point on a share nine times in ten, but another choice of orbitals often changes a share by 10 to 60% of itself, and typically moves a centre by 0.1 eV, or by 0.3 for an early metal's d and 0.7 for a metal's p."}, "notes": ["Our DFT code projects the states on free atoms' orbitals, made orthogonal by Löwdin's method, and our own script averages over energy, so counts and shares are approximate.", "A shell's centre is the mean energy of the middle 80% of its filled states, over all its element's atoms, and its marks are the means around their 10% and 90% points. Its count includes its share of the bonds, so a formally empty shell has one too.", "Energies are from the Fermi level, and states are counted down to −12 eV, or −17 for Ba 5p, As 4s and As 4p. A shell may have gaps between its marks, so its centre is a mean and needn't be a level. Weight in a distant band can pull a mark far out, and the centre too.", "Densities of states are of both spins, and are converged to about 5%, except beside narrow peaks and in dips. Those at the Fermi level are averaged over about 0.1 eV, so beside a steep edge they take in its tail.", "The rest of the states lies in shells that aren't named, such as most elements' outer s, or in no orbital, as between the atoms. Most metals' empty p shells aren't projected on, so their neighbours' counts and shares take in part of that weight.", "The empty d shells of Ba and Sr are projected on for the shares, and not for the counts.", "The d shells of Ba and Sr are wide enough to take in part of the neighbours' states, so their weight at the Fermi level can be too high.", "These states are calculated without spin–orbit coupling, which would split Ba 5p."], "caution": "The crystal's structure or ground state is in some doubt; see the notes after the results.", "values": {"filled_shells": {"Ba 5p": {"electrons_per_atom": 6.0, "centre_eV": -14.05, "lower_mark_eV": -14.4, "upper_mark_eV": -13.2}, "Cu 3d": {"electrons_per_atom": 9.8, "centre_eV": -3.18, "lower_mark_eV": -4.0, "upper_mark_eV": -2.1}, "As 4s": {"electrons_per_atom": 1.7, "centre_eV": -11.02, "lower_mark_eV": -11.6, "upper_mark_eV": -8.5}, "As 4p": {"electrons_per_atom": 4.7, "centre_eV": -2.94, "lower_mark_eV": -5.0, "upper_mark_eV": -1.3}}, "states_at_the_fermi_level_per_eV_per_atom": 0.061, "mean_states_per_eV_per_atom_in_ranges_from_the_fermi_level": {"−1.5 to 0 eV": 0.28, "−0.3 to 0 eV": 0.038, "0 to 0.3 eV": 0.17, "0 to 1.5 eV": 0.4}, "shares_at_the_fermi_level_percent": {"Ba 5d": 52, "As 4p": 17, "Sr 4d": 11, "Cu 3d": 7, "the rest": 12}, "states_at_the_fermi_level_per_eV_per_atom_of_its_element": {"Ba 5d": 0.19, "Sr 4d": 0.04, "Cu 3d": 0.013, "As 4s": 0.0, "As 4p": 0.031}}, "structure": {"cell": {"a": 4.289, "c": 8.913}, "sites": [["Ba", "1a", 0, 0, 0], ["Sr", "1b", 0, 0, 0.5], ["Cu", "2d", "1/3", "2/3", 0.2628], ["As", "2d", "1/3", "2/3", 0.7385]], "relaxed_in": "r²SCAN", "starting_structure": "a calculated one from the Open Quantum Materials Database"}, "ground_state": {"method": "r²SCAN", "program": "our DFT code", "energy_above_hull_meV_per_atom": 1, "magnetic_order": "none"}, "notes_on_the_results": {"notes": ["Within 1.5 eV of the Fermi level the density of states, per eV and atom and averaged over about 0.1 eV, is highest (1.16) at the lower end of that range. Within 1.5 eV of the Fermi level it is lowest (0.033) at −0.10 eV.", "The remaining notes are on the crystal's structure and ground state.", "The ground state's bands, in r²SCAN, touch or overlap only slightly, and that functional can close a real gap."]}, "run_times": {"this_property": ["Our DFT code, r²SCAN single point with density of states, 2 runs (6 atoms, 400 k-points, 2,592-point k-mesh for the density of states): 14 to 15 s each on 16 vCPUs (AMD EPYC).", "Of these, the runs added for the analysis of the shells (methods run: r²SCAN) used 4.0 vCPU-minutes.", "Of these, the runs added for the analysis of the Fermi level (methods run: r²SCAN) used 3.7 vCPU-minutes.", "A calculation may also rest on runs that weren't added for it."]}}